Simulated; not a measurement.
{"formula": "Ca2ZnP2", "space_group": "Cmc2_1", "property": "spin–orbit splittings at the band edges", "method": {"name": "r²SCAN with spin–orbit coupling", "program": "dft", "known_error": "In our tests on 11 semiconductors with no atom heavier than tellurium, r²SCAN's split-off energies were typically 5% under the measured ones (in Carrier and Wei, arXiv:cond-mat/0403409), while its gaps are usually too narrow, and its spin splittings have had only one test against measurement (Sakano et al., arXiv:1205.3005)."}, "notes": ["The bands, and so the gap, were made self-consistent with spin–orbit coupling, with no atom moved.", "Coordinates of k are in the reciprocal axes of the conventional cell.", "The remaining notes are on the crystal's structure and ground state.", "The gap in r²SCAN is typically 20 to 30% too narrow, by our tests."], "structure": {"cell": {"a": 4.064, "b": 15.467, "c": 6.993}, "sites": [["Ca", "4a", 0, 0.0326, 0], ["Ca", "4a", 0, 0.2041, 0.333], ["Zn", "4a", 0, 0.4054, 0.1513], ["P", "4a", 0, 0.1695, 0.7367], ["P", "4a", 0, 0.4379, 0.7944]], "relaxed_in": "r²SCAN", "starting_structure": "a calculated one, made by putting other elements into a structure from the Materials Project or the Crystallography Open Database and relaxing it with the learned potential PET-OMat"}, "values": {"r²SCAN_gap_without_the_coupling_eV": 1.3, "r²SCAN_gap_with_the_coupling_eV": 1.3, "valence_top_at": "Γ", "conduction_bottom_at": "zone-boundary point k = (0, 1, 0)", "valence_spin_splitting_meV": 0, "valence_spin_splitting_coefficient_α_eV_Å": 0.05, "conduction_spin_splitting_meV": 0, "conduction_spin_splitting_coefficient_α_eV_Å": "under 0.05"}, "ground_state": {"method": "r²SCAN", "program": "dft", "energy_above_hull_meV_per_atom": 0, "magnetic_order": "none"}, "notes_on_the_results": {"notes": ["Without the coupling, the valence edge at Γ has three levels within 183 meV. With it, the second pair of levels there lies 94 meV lower than the first, and the third 189 meV lower. The closest fit to one threefold level has a split-off energy of 42 meV. That doesn't count as a value, since unrelated levels can fit so small an energy by chance.", "Without the coupling, the conduction edge isn't a threefold level that lies clear of the other bands, so it gets no split-off energy.", "Spins at the valence edge: the band's two branches lie within 1 meV of each other. Near Γ they part by 2αk, with a linear coefficient α of 0.05 eV Å along [1 0 0] and next to nothing across it. The spins keep mostly to one axis, along [0 1 0]. Their component along it makes up 93% of their squared length, with each direction of k weighted by its splitting squared. Rashba's pattern makes up 25% of the spins' squared length, with the same weights.", "Spins at the conduction edge: the band's two branches lie within 1 meV of each other. Near the zone-boundary point k = (0, 1, 0) they have no splitting that is linear in k, or one with a coefficient under 0.05 eV Å."]}, "run_times": {"this_property": ["r²SCAN+SOC single point with band energies (10 atoms, 48 k-points, with a search for the band edges over many further k-points): 22 s on 16 vCPUs (AMD EPYC)."]}}